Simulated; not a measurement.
{"fragment": "CHCHCHCHC", "formula": "C5H4", "face": "IrAl(110)", "about": "Part of a network of reactions for the thermal atomic layer deposition of IrAl on itself. The slab was cut from the crystal at rev-vdW-DF2's lattice (a = 3.006 Å), and is 6.5 Å thick, with its lowest 50% of atoms held and Al and Ir outermost. In rev-vdW-DF2 it had the lowest surface energy, by only 1 to 3%, of 8 endings of 5 low-index faces that aren't polar, each in its smallest cell, at chemical potentials midway between those of the film's equilibria with its two neighbouring solids. In rev-vdW-DF2's tests of this slab with Cl, CO and an adatom, a finer k-mesh than the energies' moved an energy of adsorption by up to 0.04 eV (2.2%), a wider cell (where the site was the same) by 0.02 eV (1.0%), and more held layers by 0.08 eV (4.1%), where the percentages are of those energies' mean size.", "method": "Plane-wave PAW DFT. rev-vdW-DF2 made the structures and vibrations, from starts that learned potentials proposed, and r²SCAN+rVV10, optB88-vdW and RPBE are single points on those structures. optB88-vdW is close kin to rev-vdW-DF2, so their agreement shows little, and RPBE has no dispersion, so it binds large fragments too weakly. A star marks what is adsorbed. Each fragment is alone in its cell on a clean face, where a film that grows is crowded and rough. Energies are electronic, with no zero-point energy unless they say so. The slab is Al32Ir32, with its lowest 32 atoms held, in a cell of 1.02 nm² by 25 Å, with a dipole correction. Its k-mesh is 2×2 shifted for structures and 3×3 for energies, which are extrapolated from a Gaussian smearing of 0.2 eV. Each energy had a search for lower electronic states. rev-vdW-DF2's also tested for a magnet, and the other methods have spin only where it found one. Free molecules and solids were relaxed in rev-vdW-DF2 too, in cells and meshes of their own, and each method has one cutoff for them and the slab. Atoms count as bonded within 1.22 times the sum of their covalent radii plus 0.1 Å, and hollows of different stacking aren't told apart. Wavenumbers are with the slab held still, so by the reduced mass the stretch of a bond to one of its atoms is too low, by up to about half where that atom is much the lighter.", "search": "The learned potential PET-MAD relaxed 112 starts, which were made by docking it at random sites. It then tried 96 changes to the lowest. Another learned potential relaxed 144 more starts. DFT relaxed 5 of the proposed structures.", "known_errors": ["Against 9 binding energies of H, O and small molecules on Ru, Rh and Ir, derived from measurements, the mean absolute error was 0.33 eV (29% of the mean size) in rev-vdW-DF2, 0.49 (43%) in r²SCAN+rVV10, 0.33 (29%) in optB88-vdW and 0.29 (25%) in RPBE. In rev-vdW-DF2, all of them were too strong. RPBE's error is mostly that of NH₃ and two alkanes, which it binds too weakly or not at all. In rev-vdW-DF2, 7 differences between them of over 0.2 eV (0.61 on average) were 25% off, and 100% had the right sign. So rev-vdW-DF2 missed our pass mark (0.2 eV and 25%, with differences under 50% off and 85% right in sign). Trends between faces are barely tested. No measured case had a halogen, a precursor or a large ligand, or was on Mo or a compound.", "A random 75 early fragments were searched again, about three times as hard and from another seed. In rev-vdW-DF2 that found a state over 0.1 eV lower (3% of a mean formation energy) in 6 of them, by at most 0.8 eV. The larger ones among them had had about 50 to 65 starts on PET-MAD, where later ones have 112."], "first_starts_that_became_something_else_on_PET-MAD": {"cyclo[CCHCHCHCH]*": 6, "CHCCHCHC* + H*": 4, "cyclo[CH(CHC)CHCH]*": 1, "CHCHCHCCH*": 1}, "formation_energy_eV": {"reaction": "5 CH4(g) → CHCHCHCHC* + 8 H2(g)", "rev-vdW-DF2": 5.96, "r²SCAN+rVV10": 6.53, "optB88-vdW": 6.06, "RPBE": 7.67, "range": "1.71 eV, 26% of their mean size (0.57 eV without RPBE)", "signs": "agree"}, "in_rev-vdW-DF2": {"bonded": "C to 1 Al and 2 Ir; C to 1 Ir (×2); C to 1 Al; C to 1 Al and 1 Ir", "bonds_to_the_slab_Å": {"C1–Al(s)": [1.94], "C1–Ir(s)": [2.04, 2.25], "C2–Ir(s)": [2.17], "C4–Ir(s)": [2.22], "C6–Al(s)": [2.51], "C8–Ir(s)": [2.08], "C8–Al(s)": [2.43]}, "own_bonds_Å": {"C1–C2": 1.43, "C2–H3": 1.1, "C2–C4": 1.45, "C4–H5": 1.1, "C4–C6": 1.48, "C6–H7": 1.1, "C6–C8": 1.38, "C8–H9": 1.1}, "bader_charge_e": -1.44, "bader_charges_e": {"C1": -0.86, "C2": -0.08, "H3": 0.05, "C4": -0.16, "H5": 0.02, "C6": -0.15, "H7": 0.04, "C8": -0.32, "H9": 0.02}, "work_function_eV": {"clean": 5.22, "with_it": 4.65}, "d_band_centre_of_the_bonded_atoms_when_clean_eV": -1.69, "largest_move_of_a_slab_atom_Å": 0.33, "wavenumbers_cm-1": "131 209 242 331 339 420 461 492 510 619 718 737 874 934 947 978 1099 1160 1177 1243 1285 1334 1447 2924 2977 2989 3013", "poses_and_their_eV_above_it_on_the_structures_mesh": [["C to 1 Al and 2 Ir; C to 1 Ir (×2); C to 1 Al; C to 1 Al and 1 Ir", 0.0], ["C to 1 Al and 2 Ir; C to 1 Al; C to 2 Ir", 0.01], ["C to 1 Al and 2 Ir (×2); H to 1 Ir", 0.08], ["C to 1 Al and 2 Ir; C to 1 Ir; C to 1 Al and 1 Ir (×2); H to 1 Al; C to 1 Al", 0.16], ["C to 2 Al and 2 Ir; C to 1 Ir", 0.16]], "structure_Å": "C1 0.00 0.00 1.12; C2 0.95 0.75 1.89; H3 0.64 1.68 2.37; C4 2.35 0.38 1.92; H5 2.56 -0.68 2.17; C6 3.37 1.34 2.40; H7 3.84 1.10 3.36; C8 3.74 2.51 1.77; H9 4.46 3.10 2.36; Al(s) -1.28 0.98 0.04; Ir(s) 0.01 -1.63 -0.11; Ir(s) 1.68 0.77 -0.16; Al(s) 4.25 0.83 0.11; Ir(s) 3.27 3.26 -0.11"}, "run_times": ["a search for a fragment's poses with the learned potential PET-MAD (73 atoms): 374 s on 16 vCPUs (AMD EPYC).", "relaxations with a learned potential, and not DFT (73 atoms): 15 s on one shared H100.", "rev-vdW-DF2 relaxation of a slab, 6 runs (64 to 73 atoms): 18 to 194 s each on 16 vCPUs (AMD EPYC, Intel Xeon).", "rev-vdW-DF2 single point on a slab, with a search for lower electronic states, 4 runs (64 to 73 atoms): 13 to 310 s each on 16 vCPUs (AMD EPYC).", "r²SCAN+rVV10 single point on a slab, with a search for lower electronic states, 2 runs (64 to 73 atoms): 79 to 123 s each on 16 vCPUs (AMD EPYC).", "optB88-vdW single point on a slab, with a search for lower electronic states, 2 runs (64 to 73 atoms): 30 to 124 s each on 16 vCPUs (AMD EPYC, Intel Xeon).", "RPBE single point on a slab, with a search for lower electronic states, 2 runs (64 to 73 atoms): 19 to 29 s each on 16 vCPUs (AMD EPYC).", "rev-vdW-DF2 force constants of an adsorbate by finite differences in the DFT code, 2 runs (73 atoms): 282 to 342 s each on 16 vCPUs (AMD EPYC)."]}